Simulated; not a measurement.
{"formula": "Pd2CuSn", "space_group": "Pmmn", "property": "optical response and colour of a metal", "method": {"name": "r²SCAN", "program": "dft", "known_error": "In our tests on 21 metals, its reflectance near 633 nm missed the measured one by 4 percentage points in the median, but by 19 to 28 in copper, TiN and AuAl₂, and in an earlier test by 38 in VN."}, "notes": ["The spectrum is that of independent particles, without local fields or spin–orbit coupling. The free electrons' damping isn't calculated, but taken as 0.1 eV. The transitions between bands are smeared by 0.1 eV, and their lifetimes, which would smooth peaks and dips, are left out.", "A reflectance is a flat surface's at normal incidence, and the colour is that of its mirror reflection in daylight. They and ε are means over polarisations. The film is free-standing and has that mean ε, and the sunlight is AM1.5G. The sphere is far smaller than the wavelength, and a value for a range is a mean over photon energy.", "r²SCAN puts the filled d bands of Cu too high, so any transitions from them begin too low, in a true metal by some tenths of an eV.", "The lowest plasmon is taken as the first energy at which ε₁ rises through zero with an ε₂ under 2, or under 5 if that zero is sharp. The strongest peak of energy loss can lie far higher. Over 8 eV ε₁ often grazes zero, so the plasmon can be many eV wide, and another zero could have counted. Its energy hasn't been tested against measurement."], "values": {"unscreened_plasma_energy_of_free_electrons_eV": 7.06, "least_unscreened_plasma_energy_over_polarisations_eV": 5.63, "polarisation_of_plasmon_and_onset": "along a", "lowest_plasmon_eV": 12.35, "interband_onset_eV": null, "reflectance_percent": {"450 nm": 41, "550 nm": 47, "633 nm": 54, "650 nm": 56}, "permittivity_at_633_nm": {"ε1": -4.1, "ε2": 8.4}, "interband_ε2": {"0.5 eV": 44, "0.75 eV": 17, "1 eV": 8.4, "1.25 eV": 5.5, "1.5 eV": 5.5, "2 eV": 7.9, "3 eV": 8.1, "5 eV": 6.6}, "plasmonic_quality_−ε1/ε2_at_633_nm": 0.49, "colour_CIELAB": {"L*": 75, "a*": 1, "b*": 7, "C*": 7}, "sunlight_absorbed_by_an_opaque_piece_percent": 33, "daylight_through_a_10_nm_film_percent": 42, "width_of_hyperbolic_range_eV": 0.0, "absorption_of_a_small_sphere_in_water_um2_per_um3": {"400 to 700 nm": 27, "700 to 1350 nm": 5.6}, "mean_interband_ε2_from_800_to_2500_nm": 13}, "structure": {"origin_choice": 2, "cell": {"a": 4.576, "b": 5.754, "c": 4.663}, "sites": [["Pd", "4e", 0.25, 0.0003, 0.2055], ["Cu", "2a", 0.25, 0.25, 0.7099], ["Sn", "2b", 0.25, 0.75, 0.7037]], "relaxed_in": "r²SCAN", "starting_structure": "a calculated one from the Alexandria database"}, "ground_state": {"method": "r²SCAN", "program": "dft", "energy_above_hull_meV_per_atom": 10, "magnetic_order": "none"}, "notes_on_the_results": {"notes": ["The free electrons' plasma energy is 7.06 eV (7.9 along a, 5.6 along b and 7.5 along c). The plasmon is given for light polarised along a, where the crystal conducts best. That polarisation's ε₁ first rises through zero at 2.97 eV, but with an ε₂ of 7.5 that is too damped to count as a plasmon. The lowest zero that is sharp, or has little loss, is the plasmon at 12.35 eV.", "Up to 8 eV, the mean ε₂ of the transitions between bands has a local peak of 9.4 at 2.4 eV. For light polarised along a, the ε₂ of the transitions between bands is already over 1 at 0.3 eV, the lowest energy that is looked at, so no onset is given. A clear window, in which it stays under 1 just above the plasmon, is looked for only where the plasmon lies under 5 eV.", "At 633 nm, by axis, ε is −7.1 + 7.4i along a, −0.78 + 9.7i along b and −4.6 + 8.0i along c. Depending on the polarisation, it reflects 63% along a, 43% along b and 54% along c, a contrast of 20 points.", "The absorption of a small sphere of it in water has no strong, clear peak between 0.5 and 5 eV, but rises to 57 μm² per μm³ by 5 eV. The sphere's plasmon needs ε₁ near −3.5 and a small ε₂.", "From 5.47 eV to 6.35 eV, ε₁ is negative for one polarisation and positive for another, and that is the widest of several such stretches. But to count as hyperbolic it has to be larger in size than ε₂ in both, and no such range is 0.05 eV wide. Within that stretch it comes nearest at 5.72 eV, where ε is 0.28 + 6.2i along a, 0.97 + 6.6i along b and −0.53 + 6.0i along c."]}, "run_times": {"this_property": ["r²SCAN single point with independent-particle optics (8 atoms, 490 k-points, 245-point k-mesh for the optics, 130 bands, k·p interpolation between the k-points): 1.8 min on 4 vCPUs (Intel Xeon)."]}}